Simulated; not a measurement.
{"formula": "La5CuIn4", "space_group": "P4/mmm", "property": "electric field gradients and quadrupole couplings", "method": {"name": "r²SCAN", "program": "dft", "known_error": "In our tests on 74 crystals, none a known magnet or with a U, 83 quadrupole couplings lay typically 10% from the measured ones, but small ones can be far off, and in four salts with nearly degenerate d orbitals Fe's Mössbauer splittings were mostly 1.6 to 3 times too large."}, "notes": ["The gradients are for atoms at rest. Vzz is the tensor's principal value of largest size. A coupling is the size of eQVzz/h, for the isotope's tabulated quadrupole moment Q (Stone, IAEA, INDC(NDS)-0833, 2021). A site's number counts its element's sites in the structure's order.", "Spin–orbit coupling is left out, which can move the gradients at and beside In. In our tests it moved some heavy elements' by next to nothing, and Bi's in Bi₂Se₃ by over half.", "The gradients are those of the magnetic state, whose order, uneven filling of the orbitals or slight distortion can give a site a gradient or an asymmetry that the structure's symmetry forbids. Where it makes a site's atoms differ, the largest is given. An NQR line leaves out the hyperfine field of that order, which would split it."], "caution": "Some of these results are doubtful; see the notes after them.", "structure": {"cell": {"a": 3.722, "c": 21.295}, "sites": [["La", "1a", 0, 0, 0], ["La", "2g", 0, 0, 0.2086], ["La", "2g", 0, 0, 0.4169], ["Cu", "1d", 0.5, 0.5, 0.5], ["In", "2h", 0.5, 0.5, 0.1047], ["In", "2h", 0.5, 0.5, 0.3139]], "relaxed_in": "r²SCAN", "starting_structure": "a calculated one from the Alexandria database"}, "values": {"sites": {"La1": {"Vzz_1e21_V_per_m2": -5.38, "asymmetry": 0.0, "isotope": "139La", "quadrupole_coupling_size_MHz": 26.8, "highest_NQR_line_MHz": 5.75}, "La2": {"Vzz_1e21_V_per_m2": -5.66, "asymmetry": 0.0, "isotope": "139La", "quadrupole_coupling_size_MHz": 28.2, "highest_NQR_line_MHz": 6.04}, "La3": {"Vzz_1e21_V_per_m2": 0.71, "asymmetry": 0.0, "isotope": "139La", "quadrupole_coupling_size_MHz": 3.54, "highest_NQR_line_MHz": 0.759}, "Cu": {"Vzz_1e21_V_per_m2": 0.88, "asymmetry": 0.0, "Vzz_axis": "along c", "isotope": "63Cu", "quadrupole_coupling_size_MHz": 4.7, "highest_NQR_line_MHz": 2.35}, "In1": {"Vzz_1e21_V_per_m2": -10.3, "asymmetry": 0.0, "isotope": "115In", "quadrupole_coupling_size_MHz": 193, "highest_NQR_line_MHz": 32.1}, "In2": {"Vzz_1e21_V_per_m2": -10.1, "asymmetry": 0.0, "isotope": "115In", "quadrupole_coupling_size_MHz": 188, "highest_NQR_line_MHz": 31.3}}}, "ground_state": {"method": "r²SCAN", "program": "dft", "energy_above_hull_meV_per_atom": 38, "magnetic_order": "ferrimagnetic", "kind_of_order_is_decided_in_this_method": false}, "notes_on_the_results": {"notes": ["At Cu, a coarser mesh of k-points changes the gradient by 5%.", "By Löwdin's projections, Cu's d orbitals hold 9.71 electrons, and dxy + dx²−y² − (dxz + dyz)/2 − dz² is −0.02, with z along the axis of Vzz. These counts move charge from anions to cations, so they compare only between sites with like neighbours, and to about 0.03 electron. A positive imbalance makes Vzz more positive, but uneven p orbitals, which aren't counted, often outweigh it.", "At La1, La2, La3, In1 and In2, a coarser mesh of k-points may change the gradient by up to a quarter, or by 0.04 × 10²¹ V/m² where it is small.", "The remaining notes are on the crystal's structure and ground state.", "The magnetic order is undecided, since the lowest states are too close to rank with confidence. DFT often gives a metal weak moments that the real one lacks, so this one's may not be real."]}, "run_times": {"this_property": ["r²SCAN single point with electric field gradients, 2 runs (10 atoms, spin-polarised): 73 s (676 k-points) and 1.9 min (1,452 k-points) on 16 vCPUs (AMD EPYC).", "r²SCAN single point (10 atoms, 507 k-points, spin-polarised): 58 s on 16 vCPUs (AMD EPYC).", "Together these used 66 vCPU-minutes."]}}